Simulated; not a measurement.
{"formula": "Zn2MnPd2O8", "space_group": "C2/m", "property": "surface energy and band edges", "of": {"face": "(3 1 0)", "termination": "O, with O at 0.73 Å beneath it as cut"}, "method": {"name": "r²SCAN on a slab, with HSE06 for the band edges that are marked so", "program": "dft", "known_error": "Magnets with a gap are untested, and on ten faces of other crystals ionisation energies were on average 0.8 eV too low in r²SCAN and 0.4 eV off in HSE06, and up to 1.7 and 1.1 too low."}, "notes": ["The slab was started in the crystal's magnetic order, and no other was tried at the face.", "The band edges are the crystal's own, and leave out the face's states in the gap.", "The moments are sizes, for each element's outermost atoms, however deep those lie. Each is within a sphere whose radius is about 0.4 of its atom's shortest bond, so a change in that bond at the face changes the value by that alone.", "The cut isn't flat, but goes round some atoms.", "The cut breaks 11.8 Zn–O (2.03 to 2.16 Å) and 3.9 Pd–O (1.96 Å) bonds per nm², for the two new faces together.", "The slab's atoms weren't shaken in DFT, so any distortion that orders the orbitals at the face may have been missed. In our tests with a U on six faces whose ions have a choice of orbitals, shaking lowered two surface energies, by 12 and 23%.", "The slab is bare and stoichiometric. A learned potential (PET-OMat) chose its cut and starting positions, from which r²SCAN relaxed it, with its middle held. A reconstruction may have been missed.", "The remaining notes are on the crystal's structure and ground state.", "r²SCAN can choose the wrong magnetic order, or give one to a crystal that really has none."], "caution": "The crystal's structure or ground state is in some doubt; see the notes after the results.", "values": {"surface_energy_J_per_m2": 1.12, "ionisation_energy_eV": 7.55, "electron_affinity_eV": 6.24, "ionisation_energy_hse06_eV": 8.64, "electron_affinity_hse06_eV": 6.02, "gap_at_face_eV": 0.48, "filled_surface_states_above_valence_top_eV": 0.67, "empty_surface_states_below_conduction_bottom_eV": 0.16, "tensile_surface_stress_averaged_over_directions_N_per_m": 0.2, "outer_atoms_move_out_from_slab_middle_A": {"O": -0.05}, "moment_within_spheres_of_topmost_atoms_μB": {"Mn": 2.35}, "their_moment_within_spheres_in_the_crystal_μB": {"Mn": 2.53}}, "structure": {"cell": {"a": 9.649, "b": 5.927, "c": 5.028, "beta": 100.17}, "sites": [["Zn", "4i", 0.2981, 0, 0.9238], ["Mn", "2a", 0, 0, 0], ["Pd", "4h", 0, 0.2504, 0.5], ["O", "4i", 0.105, 0, 0.3533], ["O", "4i", 0.3886, 0, 0.6099], ["O", "8j", 0.1176, 0.2223, 0.8734]], "relaxed_in": "r²SCAN", "starting_structure": "a calculated one, made by putting other elements into a structure from the Materials Project or the Crystallography Open Database and relaxing it with the learned potential PET-OMat", "slab": {"atoms": 78, "thickness_A": 16.8, "surface_cell": {"a": 5.03, "b": 10.12, "gamma": 85.2}}}, "ground_state": {"method": "r²SCAN", "program": "dft", "energy_above_hull_meV_per_atom": 39, "magnetic_order": "antiferromagnetic"}, "notes_on_the_results": {"notes": ["The remaining notes are on the crystal's structure and ground state.", "Without a U, the gap in r²SCAN of a compound with moments on an open d shell can be several times too narrow."]}, "run_times": {"this_property": ["The learned potential PET-OMat, first guess at the structure, which DFT may not use (26 atoms): 7 s on 4 vCPUs (AMD EPYC).", "The learned potential PET-OMat, screening and relaxations of candidate slabs, 5 runs: from 10 s (at most 96 atoms) to 4.3 min (at most 200 atoms, 6 faces) on 16 vCPUs (Intel Xeon), summing to 11 min.", "r²SCAN relaxation in a fixed cell, 6 runs (spin-polarised, cell with vacuum): from 89 s (78 atoms, 8 k-points, 7 steps) to 13 min (156 atoms, 9 k-points, 5 steps) on 16 vCPUs (Intel Xeon), summing to 30 min.", "r²SCAN single point, 12 runs (spin-polarised): from 9 s (26 atoms, 48 k-points) to 5.1 min (156 atoms, 9 k-points, cell with vacuum) on 16 vCPUs (Intel Xeon), summing to 21 min.", "r²SCAN single point with band energies, 4 runs (spin-polarised): from 10 s (26 atoms, 24 k-points, bands at 1 k-point) to 8.8 min (156 atoms, 9 k-points, bands at 14 k-points, cell with vacuum) on 16 vCPUs (Intel Xeon), summing to 22 min.", "HSE06 single point with band energies (26 atoms, 24 k-points, bands at 3 k-points, spin-polarised): 88 s on 16 vCPUs (Intel Xeon).", "HSE06 single point, 3 runs (spin-polarised, cell with vacuum): from 9.2 min (78 atoms, 6 k-points) to 21 min (104 atoms, 4 k-points) on 16 vCPUs (Intel Xeon), summing to 41 min.", "Together these used 34 vCPU-hours.", "These runs were for 3 cuts of its faces together."]}}